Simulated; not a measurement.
{"formula": "InAl7N8", "space_group": "Cm", "property": "a dopant's or impurity's charge states, levels and formation energy", "of": {"defect": "B on Al's site", "site": ["Al", "4b", 0.2497, 0.2528, 0.5039]}, "series": ["Guests on Al's site in InAl7N8 (Cm)", "B on Al's site in different crystals"], "results": {"r²SCAN": {"method": {"name": "r²SCAN supercell at one k-point, searched from several starting structures in PBEsol, corrected for its size, and set against HSE06's band edges, with the energies of the states that are stable or nearly so from a larger supercell of 128 atoms", "program": "VASP 6.6.1 for the supercells and the alignment of the band edges, and our DFT code for the host's permittivities, gap in HSE06 and competing phases, with our own scripts for the search, the relaxations and the size correction", "known_error": "As it's run here, against 16 measured levels of s and p elements on a site (12 in Si or Ge), this method was 0.09 eV off on average, or 7% of the gap (34% at worst), where guessing mid-gap is 31% off. That passed our mark. It gave no value for 2 more. The tests of the method as it's run here weren't blind: the calculation, and our rules for which values count, were refined after results on those cases had been seen, though nothing was fitted to them. Formation energies were checked only for 8 interstitial 3d metals in Si, and were 0.43 eV (16%) from measured ones on average, and mostly too low.", "formation_energies": "They are VASP's, all lowered by 0.01 eV, which is our DFT code's difference from it on single points at a charge of 0, each with its own elements. That is because VASP's PAW files here are lighter."}, "values": {"host_band_gap_in_HSE06_eV": 4.53, "stable_charges": [1, 0], "transition_levels": [{"charges": "+1/0", "above_valence_band_eV": 0.98, "below_conduction_band_eV": 3.55}], "formation_energy_with_fermi_level_at_valence_band_top_eV": {"+4": 1.84, "+3": 1.42, "+2": 1.82, "+1": 1.09, "0": 2.07}, "formation_energy_with_fermi_level_in_mid_gap_eV": 2.07, "growth_for_these_energies": {"chemical_potentials_from_elements_at_0_K_eV": {"B": -2.55, "Al": -3.06}, "in_equilibrium_with": ["the phases into which the crystal would decompose, in its place", "elemental In", "solid InN from the Materials Project", "solid BN from the Materials Project", "solid AlN from the Materials Project"]}, "unpaired_electrons": {"+1": 1, "0": 0}, "capture_of_a_carrier": {"charge_before": 1, "captures": "electron", "zero_phonon_line_eV": 3.55, "relaxation_energy_eV": 0.9, "mean_phonon_energy_meV": 72, "huang_rhys_factor": 12.5, "classical_barrier_to_nonradiative_capture_eV": 1.95, "emission_peak_if_radiative_eV": 2.65, "emission_width_at_300_K_eV": 0.64}}, "bader_charges": {"method": "Bader's partition of r²SCAN's density in our DFT code, on VASP's structures and spins, in units of e. They are usually much smaller than formal charges.", "by_the_cell's_charge": {"+1": {"guest": 2.25, "atom_that_it_replaces": 2.5, "nearest_neighbours": [{"element": "N", "count": 3, "mean_charge": -2.27, "in_the_perfect_crystal": -2.34}]}, "0": {"guest": 2.19, "atom_that_it_replaces": 2.5, "nearest_neighbours": [{"element": "N", "count": 4, "mean_charge": -2.28, "in_the_perfect_crystal": -2.38}]}}}, "second_code": {"method": "Our DFT code repeated the stable states in r²SCAN as single points on VASP's structures and spins, with its own PAW files and its own energies of the elements. It then searched each for a lower electronic state, with the spin free and the atoms held. The structures, the band edges, any change in a larger supercell and any hydrogen-like estimate are taken from the first calculation, so those aren't checked.", "levels_above_valence_band": {"(+1/0)": {"VASP_eV": 0.98, "dft_eV": 1.0, "difference_as_percent_of_the_gap": 0.3}}, "formation_energy_from_the_elements_in_mid_gap": {"VASP_eV": 2.59, "dft_eV": 2.58, "difference_as_percent": -0.3}, "search_by_charge": {"+1": "It found no state more than 0.05 eV lower.", "0": "It found no state more than 0.05 eV lower."}}, "g0w0": {"method": "Our DFT code ran G₀W₀ from r²SCAN, without spin–orbit coupling, on the host's own cell, with a k-mesh of 3×3×3, and on the defect's closed shells, with the supercell's 64 sites and one k-point. A closed shell's quasiparticle gives the level with the atoms held, and our own code corrects that for the cell's size, taking its charge as a point. VASP's energy of the relaxation that follows is added where an electron leaves, and subtracted where one arrives. A level that takes several electrons at once is the mean of its steps. These levels weren't converged in the cell's size or checked against measurements, and a d or f level can depend strongly on the functional from which G₀W₀ starts.", "host's_gap_eV": 5.17, "levels": {"(+1/0)": {"r²SCAN's_level_as_percent_of_HSE06's_gap": 22, "no_value_in_G₀W₀": "Some of the charge went to a band."}}}}, "HSE06": {"method": {"name": "HSE06 supercell at one k-point, with the atoms relaxed from where r²SCAN left them after a search in PBEsol, and corrected for its size, with r²SCAN's changes of energy in a larger supercell of 128 atoms", "program": "Our DFT code, after the semilocal runs in VASP 6.6.1, with our own scripts for the search, the relaxations and the size correction", "known_error": "As it's run here, against 18 measured levels of s and p elements on a site (13 in Si or Ge), this method was 0.08 eV off on average, or 9% of the gap (36% at worst), and mostly too high, where guessing mid-gap is 32% off. That passed our mark. The tests of the method as it's run here weren't blind: the calculation, and our rules for which values count, were refined after results on those cases had been seen, though nothing was fitted to them."}, "values": {"host_band_gap_eV": 4.54, "stable_charges": [1, 0], "transition_levels": [{"charges": "+1/0", "above_valence_band_eV": 0.83, "below_conduction_band_eV": 3.71}], "capture_of_a_carrier": {"charge_before": 1, "captures": "electron", "zero_phonon_line_eV": 3.71, "relaxation_energy_eV": 0.91, "mean_phonon_energy_meV": 70, "huang_rhys_factor": 13.0, "classical_barrier_to_nonradiative_capture_eV": 2.15, "emission_peak_if_radiative_eV": 2.8, "emission_width_at_300_K_eV": 0.64}}}, "DD-RSH-CAM": {"method": {"name": "DD-RSH-CAM supercell at one k-point, with the atoms relaxed from where r²SCAN left them after a search in PBEsol, and corrected for its size, with r²SCAN's changes of energy in a larger supercell of 128 atoms", "program": "Our DFT code, after the semilocal runs in VASP 6.6.1, with our own scripts for the search, the relaxations and the size correction", "known_error": "As it's run here, against 16 measured levels of s and p elements on a site (13 in Si or Ge), this method was 0.10 eV off on average, or 10% of the gap (42% at worst), and mostly too high, where guessing mid-gap is 31% off. That passed our mark. It gave no value for 2 more. The tests of the method as it's run here weren't blind: the calculation, and our rules for which values count, were refined after results on those cases had been seen, though nothing was fitted to them."}, "values": {"host_band_gap_eV": 5.22, "stable_charges": [4, 3, 1, 0], "transition_levels": [{"charges": "+4/+3", "above_valence_band_eV": 0.14, "below_conduction_band_eV": 5.07}, {"charges": "+3/+1", "above_valence_band_eV": 0.43, "below_conduction_band_eV": 4.78}, {"charges": "+1/0", "above_valence_band_eV": 1.61, "below_conduction_band_eV": 3.6}], "capture_of_a_carrier": {"charge_before": 1, "captures": "electron", "zero_phonon_line_eV": 3.6, "relaxation_energy_eV": 0.86, "mean_phonon_energy_meV": 76, "huang_rhys_factor": null, "classical_barrier_to_nonradiative_capture_eV": 2.18, "emission_peak_if_radiative_eV": 2.74, "emission_width_at_300_K_eV": 0.64}}}}, "agreement": "The functionals r²SCAN, HSE06 and DD-RSH-CAM agree that this defect can turn positive (a donor level), but not on its charges: in r²SCAN and HSE06 it is stable at a charge of +1 and 0; in DD-RSH-CAM at +4, +3, +1 and 0. A level counts here however deep it is, and needn't dope the crystal. The one level that can be compared is (+1/0): r²SCAN, HSE06 and DD-RSH-CAM put it 22%, 18% and 31% of the way up their gaps, and differ by 13% of the gap. These results aren't independent: the hybrids start from r²SCAN's structures and spins, or from each other's, and try no other charge, and r²SCAN takes HSE06's band edges.", "formation_energy_from_the_elements_in_mid_gap": {"about": "The guest comes from its element at 0 K, and any atom that it replaces returns to its own, so no compound limits their chemical potentials. The Fermi level is in the middle of HSE06's gap, and each method has its own lowest charge there. The elements have r²SCAN's structures and magnetic orders in each method, but for weak moments and moves worth under 0.05 eV, and any change that r²SCAN found in a larger supercell is added in each. Unless it's noted otherwise, the r²SCAN and rev-vdW-DF2 values are VASP's, shifted by our DFT code's difference from it on single points in r²SCAN. The HSE06 value comes from the same code and supercells as its levels, with no dispersion forces. The rev-vdW-DF2 value comes from single points in VASP on r²SCAN's structures and spins, at each charge within 0.5 eV of the lowest in r²SCAN. HSE06's and rev-vdW-DF2's formation energies haven't been checked against measurements.", "r²SCAN": {"program": "VASP, shifted towards our DFT code", "charge": 0, "energy_eV": 2.58}, "HSE06": {"program": "our DFT code", "charge": 0, "energy_eV": 2.49, "by_charge_with_fermi_level_at_valence_band_top_eV": {"+1": 1.66, "0": 2.49}}, "rev-vdW-DF2": {"program": "VASP, shifted towards our DFT code", "charge": 0, "energy_eV": 2.12}, "agreement": {"on_the_sign": "they agree", "spread_eV": 0.46, "spread_as_percent_of_the_mean_size": 19}}, "explaining_quantities": {"about": "These are for the first supercell, and the charges that came out stable, except those whose energy is only an estimate. Each functional relaxes from the last one's structure, and stops once it's predicted to gain under 8 meV more (16 in r²SCAN, after its first step), so distances may be a few hundredths of an Å off its own minimum, or still the last one's. One k-point can split bonds that should be equal, by as much as 6% for a soft centre in a narrow gap, and so a splitting of that size doesn't show a real distortion. A guest's move off its site may be false too. Orbitals are Kohn–Sham ones at the supercell's one k-point, which misses the band edges, and count from that functional's own valence-band top with no correction for the cell's charge, so they aren't transition levels. The nearest atoms needn't all be bonded.", "host_band_edges_on_r²SCAN's_structure_with_the_mean_potentials_aligned": {"r²SCAN": {"valence_band_top_eV": 0.0, "conduction_band_bottom_eV": 3.81}, "HSE06": {"valence_band_top_eV": -0.63, "conduction_band_bottom_eV": 3.9}}, "host_static_permittivity_in_r²SCAN_principal_values": [8.3, 8.3, 9.5], "r²SCAN": {"moments_and_shares": "within VASP's atomic spheres", "nearest_atoms_of_the_replaced_atom_Å": {"N": [1.86, 1.87, 1.92, 1.92]}, "by_charge": {"+1": {"nearest_atoms_Å": {"N": [1.5, 1.51, 1.56], "Al": [2.72]}, "guest_off_its_site_Å": 0.55, "largest_move_of_a_host_atom_Å": 0.31, "the_cell's_moment_μB": 1, "moment_on_the_guest_μB": -0.01, "highest_filled_orbital": {"eV": -0.11, "percent_on_the_guest": 0}, "lowest_empty_orbital": {"eV": 1.16, "percent_on_the_guest": 0}}, "0": {"no_atom_moved_in_this_functional": true, "nearest_atoms_Å": {"N": [1.61, 1.63, 1.69, 1.74]}, "guest_off_its_site_Å": 0.04, "largest_move_of_a_host_atom_Å": 0.24, "the_cell's_moment_μB": 0, "highest_filled_orbital": {"eV": 0.03, "percent_on_the_guest": 0}, "lowest_empty_orbital": {"eV": 4.68, "percent_on_the_guest": 1}}}}, "HSE06": {"moments_and_shares": "Hirshfeld's and Voronoi's, in our DFT code", "nearest_atoms_of_the_replaced_atom_Å": {"N": [1.86, 1.87, 1.92, 1.92]}, "by_charge": {"+1": {"nearest_atoms_Å": {"N": [1.5, 1.5, 1.55], "Al": [2.71]}, "guest_off_its_site_Å": 0.56, "largest_move_of_a_host_atom_Å": 0.33, "the_cell's_moment_μB": 1, "moment_on_the_guest_μB": 0.01, "highest_filled_orbital": {"eV": -0.13, "percent_on_the_guest": 0}, "lowest_empty_orbital": {"eV": 2.05, "percent_on_the_guest": 2}}, "0": {"nearest_atoms_Å": {"N": [1.61, 1.63, 1.69, 1.74]}, "guest_off_its_site_Å": 0.04, "largest_move_of_a_host_atom_Å": 0.23, "the_cell's_moment_μB": 0, "highest_filled_orbital": {"eV": 0.01, "percent_on_the_guest": 1}, "lowest_empty_orbital": {"eV": 5.46, "percent_on_the_guest": 1}}}}, "DD-RSH-CAM": {"moments_and_shares": "Hirshfeld's and Voronoi's, in our DFT code", "nearest_atoms_of_the_replaced_atom_Å": {"N": [1.86, 1.87, 1.92, 1.92]}, "by_charge": {"+4": {"nearest_atoms_Å": {"N": [1.44, 1.46, 1.48, 2.37]}, "guest_off_its_site_Å": 0.56, "largest_move_of_a_host_atom_Å": 1.86, "the_cell's_moment_μB": 0, "highest_filled_orbital": {"eV": -0.09, "percent_on_the_guest": 2}, "lowest_empty_orbital": {"eV": 3.4, "percent_on_the_guest": 2}}, "+3": {"nearest_atoms_Å": {"N": [1.46, 1.48, 1.48, 2.36]}, "guest_off_its_site_Å": 0.51, "largest_move_of_a_host_atom_Å": 1.77, "the_cell's_moment_μB": 1, "moment_on_the_guest_μB": 0.02, "highest_filled_orbital": {"eV": -0.04, "percent_on_the_guest": 1}, "lowest_empty_orbital": {"eV": 4.01, "percent_on_the_guest": 2}}, "+1": {"nearest_atoms_Å": {"N": [1.5, 1.5, 1.55], "Al": [2.7]}, "guest_off_its_site_Å": 0.57, "largest_move_of_a_host_atom_Å": 0.36, "the_cell's_moment_μB": 1, "moment_on_the_guest_μB": 0.01, "highest_filled_orbital": {"eV": -0.13, "percent_on_the_guest": 0}, "lowest_empty_orbital": {"eV": 3.29, "percent_on_the_guest": 3}}, "0": {"nearest_atoms_Å": {"N": [1.61, 1.63, 1.69, 1.75]}, "guest_off_its_site_Å": 0.04, "largest_move_of_a_host_atom_Å": 0.23, "the_cell's_moment_μB": 0, "highest_filled_orbital": {"eV": 0.02, "percent_on_the_guest": 1}, "lowest_empty_orbital": {"eV": 6.24, "percent_on_the_guest": 1}}}}}, "structure": {"host": {"relaxed_in": "r²SCAN", "relaxed_by": "our DFT code", "cell": {"a": 10.17, "b": 6.315, "c": 7.464, "beta": 132.77}, "sites": [["In", "2a", 0, 0, 0], ["Al", "2a", 0.0872, 0, 0.6678], ["Al", "2a", 0.5008, 0, 0.0076], ["Al", "2a", 0.5767, 0, 0.6676], ["Al", "4b", 0.2497, 0.2528, 0.5039], ["Al", "4b", 0.3373, 0.2498, 0.1753], ["N", "2a", 0.2086, 0, 0.0022], ["N", "2a", 0.277, 0, 0.6695], ["N", "2a", 0.6919, 0, 0.0059], ["N", "2a", 0.7506, 0, 0.6437], ["N", "4b", 0.0273, 0.2674, 0.1858], ["N", "4b", 0.439, 0.2528, 0.5054]], "starting_structure": "an ordered model of a disordered alloy, made by putting other elements into a structure from the Materials Project or the Crystallography Open Database and relaxing it with the learned potential PET-OMat"}, "defect_in_r²SCAN": {"supercell_vectors_Å": [[-5.07, 6.315, 5.478], [5.07, 6.315, -5.478], [-5.1, 6.315, -5.481]], "the_16_nearest_atoms_from_the_guest_by_charge_Å": {"+1": [["N", -0.71, -0.29, -1.29], ["N", -0.74, 0.97, 0.88], ["N", 1.49, -0.37, 0.22], ["Al", -0.13, 2.71, 0.23], ["Al", -0.16, 1.16, -2.46], ["N", -0.81, -2.31, 1.31], ["Al", 2.36, -0.46, -1.57], ["Al", 2.41, 1.14, 1.17], ["Al", -2.66, -0.45, -1.49], ["N", -0.81, 2.61, -1.49], ["In", -0.13, 1.07, 2.92], ["Al", -2.71, 1.08, 1.12], ["In", -0.14, -2.01, -2.43], ["Al", 2.24, -2.03, 1.14], ["N", 1.76, 2.7, 0.28], ["N", 1.77, 1.13, -2.47]], "0": [["N", -0.58, 0.06, -1.5], ["N", -0.62, 1.34, 0.68], ["N", 1.69, -0.02, 0.02], ["N", -0.52, -1.44, 0.82], ["Al", 2.41, -1.6, 0.91], ["Al", -2.5, -0.05, -1.72], ["Al", -0.02, 1.52, -2.63], ["Al", 0.0, 3.04, 0.01], ["Al", 2.48, -0.05, -1.76], ["Al", -2.46, -1.58, 0.89], ["In", 0.01, 1.5, 2.69], ["Al", -2.55, 1.49, 0.89], ["Al", 2.53, 1.52, 0.91], ["In", -0.01, -1.59, -2.69], ["Al", -0.01, -1.58, 2.75], ["Al", -0.01, -3.17, 0.01]]}}}, "notes": {"on all the methods": ["Charges from +4 to −2 were calculated, in a supercell of 64 atoms whose images lie 9.8 Å apart. There, at one mean-value k-point, away from Γ, VASP relaxed 186 defect structures with PBEsol, and then, with r²SCAN, the best at each charge that the defect held. A relaxation stops, often at its first step in the second functional, once it is predicted to gain under 4 meV more in the first or 8 meV in the second (16 after its first step), and that gain is counted. One that runs out of steps may have up to 50 meV left. The size correction (after Kumagai and Oba) uses a static permittivity of 8.3 to 9.5 by axis. Of the structures in PBEsol, 52 began from random distortions on the reported site, at charges of +4, +3, +2, +1 and 0, and 36 of these came to no usable end. Where PBEsol left other forms near the best there, the lowest few were relaxed in r²SCAN too. Last, five in PBEsol began from the best structure of a nearby charge. That stage, with its finds carried to nearby charges, lowered the first supercell's own state by 0.73 eV at +1. Since the first supercell's size can decide between close structures, one more of them, at a charge of +1, was relaxed in r²SCAN in a larger one too. For the charge +1 such a structure lies 0.43 eV (10% of HSE06's gap) below the earlier choice there, and 0.42 eV below it in the first supercell. It takes that one's place in both cells. A structure that was replaced didn't go on to the hybrids, in which it could be the lower. Each of three sites of Al had its own search through the charges. The numbers here are for the site Al4, on which the defect costs least in r²SCAN, to within 0.1 eV, in mid-gap. Of the five sites that Al has, only three were calculated.", "The levels on the other sites are only for information, and are from r²SCAN's energies in the first supercell, counted from HSE06's valence-band top. On Al5 it costs 0.25 eV more in mid-gap, and has (+1/0) at 0.45 eV. On Al1 it costs 0.45 eV more in mid-gap, and has (+1/0) at 0.30 eV.", "An electron that might trap itself beside it wasn't sought.", "Only the nearest neighbours are listed, so longer bonds may be left out.", "An element's sites are numbered in the order in which the structure lists them.", "Every value leaves out spin–orbit coupling, which in r²SCAN hardly changes the host's gap.", "The host was relaxed with its symmetry kept. On a coarser k-mesh that both codes took, VASP's gap with the supercell's PAW files differs from our DFT code's in HSE06 by −0.011 eV (−0.2%), and in DD-RSH-CAM by −0.041 eV (−0.8%). The conduction-band bottom is set by our DFT code's gap, so depths below it from VASP's cells would change by as much against VASP's own.", "DD-RSH-CAM's share of exact exchange comes from the electronic permittivity in r²SCAN, and wasn't made self-consistent. Fitted to the screening in the random-phase approximation on r²SCAN's bands, its inverse range is 1.43 Å⁻¹.", "The search can still miss a lower structure. In 91 settled defects of a random sample, twelve further random starting structures at each charge that they held lowered the least energy at some Fermi level by over 0.1 eV in 11, in r²SCAN's first supercell. The median of those falls was 0.4 eV (17% of the gap), and the largest 1.9 eV. Counting unstable charges too, 27 of 424 states fell by over 0.1 eV. This record's values include no such further random structures.", "To scale any error here, 0.1 eV is 2.2% of this crystal's gap in HSE06. The tests and other runs of ours that the methods' notes cite mostly used earlier builds of the programs."], "on r²SCAN": ["Aligned by the mean electrostatic potential, HSE06's valence-band top lies 0.63 eV below r²SCAN's, and its conduction-band bottom 0.09 eV above r²SCAN's, whose gap is 3.81 eV with the supercell's settings. Unless it is said below, a deep level stays put while those edges move, so its depth changes by that edge's shift.", "With r²SCAN, VASP also relaxed the states that are stable or nearly so in a larger supercell, of 128 atoms whose images lie 12.0 Å apart, and corrected them likewise. That changed their energies by +0.25 eV at +3, +0.18 eV at +2, +0.06 eV at +1 and +0.01 eV at 0. The results include those changes, while the structures and the relaxation that follows a capture are the first cell's. Any other charge takes the change of the nearest one that was repeated, or of that one's earlier structure where the larger cell chose another. Counting from the valence-band top, and with the structures that the larger cell chose, the first cell alone gave (+1/0) at 1.04 eV.", "At a charge of 0, it has 4 N at 1.61 to 1.74 Å, where Al had 4 N at 1.86 to 1.92 Å. At a charge of +1, with one unpaired electron and 73% of the atoms' spin on one N, it has 3 N at 1.50 to 1.56 Å, where Al had 4 N at 1.86 to 1.92 Å (of which 1 N is now 2.78 Å away), and lies 0.5 Å off the site.", "At a charge of +2 it or the atoms near it can rearrange, but the best such structure that was found misses being stable by 0.73 eV where it comes nearest: it has 3 N at 1.48 to 1.52 Å, where Al had 4 N at 1.86 to 1.92 Å (of which 1 N is now 2.25 Å away), and lies 0.4 Å off the site, and one N atom has moved 1.4 Å off its site, and two N have formed a bond of 1.61 Å.", "By these energies the crystal can't form from N₂ at 1000 K and 1 bar (−1.03 eV for N), so, of the growths that its competing phases allow, the one that needs the least of that gas is taken, whether or not it is the best. These energies put the crystal 45 meV per atom above its competing phases of other formulas, so it is taken as level with them, which narrows the chemical potentials' range or fixes them.", "At a charge of +1 the defect can capture an electron from the conduction-band bottom, which frees 3.55 eV. The atoms then move, by 3.2 amu^½ Å in mass-weighted distance, and give 0.90 eV to phonons, so the emission peaks at 2.65 eV. Of that relaxation, 0.20 eV is the correction for the cell's size, mostly for the ions' polarisation beyond it. The motion and its forces are only those within the cell. By the forces that set off that motion, the phonons' mean energy is 72 meV, and so the Huang–Rhys factor is 13. That makes the band 0.60 eV wide at half its height in the cold, and 0.64 eV at 300 K. The two states' parabolas cross 1.9 eV up, which is the classical barrier to capture without light. Any error in HSE06's gap passes into these energies. Stiff modes rule the phonons' mean energy, so the Huang–Rhys factor is a lower bound. In our tests of an earlier version of this method in GaN, emission peaks were 0.15 to 0.9 eV too low, or 4 to 26% of its gap.", "With the Fermi level at the valence-band top, the formation energy is 12.64 eV at a charge of −2. By these runs that charge is never stable, and in a larger cell the defect may not keep it.", "The size correction reaches 2.9 eV in the first supercell, so the energy at a charge of +4 is less sure. HSE06 often makes so wide a gap too narrow, by a few tenths of an eV or, in the widest, by over 2 eV, so levels may lie further from one edge or both than is given, and one just inside the true gap may be missed. The edges' error also passes into the formation energies of charged states, and of those with a shallow or localised carrier.", "The chemical potentials rest on energies at 0 K in r²SCAN, by our DFT code, of the elements, the host and any competing phases, each relaxed within its symmetry and searched for lower magnetic states in small cells. Those phases were picked from lists of known and predicted crystals by earlier calculations and learned potentials' estimates, so one may have been missed. Unmeasured cells that seem to be only the host with a little of the guest weren't counted."], "on HSE06": ["Our DFT code then relaxed the perfect cell and seven of the defect's structures in HSE06, on the same lattice. The perfect cell's atoms moved by up to 0.01 Å, which gained 0.01 eV, and the defect's structures were given the same moves beforehand. The valence-band top and the gap of 4.54 eV are HSE06's by our DFT code for the crystal's own cell, whose atoms were relaxed likewise, but on a k-mesh and with its symmetry kept. That widened the gap by 0.01 eV.", "At each structure's end our DFT code searched for a lower electronic state, with the net spin free. The atoms were held in that search, so it can miss a state that is lower only once they have moved. For the states that count it found none more than 0.03 eV lower.", "With r²SCAN, VASP also relaxed the states that are stable or nearly so in a larger supercell, of 128 atoms whose images lie 12.0 Å apart, and corrected them likewise. That changed their energies by +0.25 eV at +3, +0.18 eV at +2, +0.06 eV at +1 and +0.01 eV at 0. HSE06 wasn't run in that cell, and its energies at those charges are given the same changes. Any other charge takes the change of the nearest one that was repeated, or of that one's earlier structure where the larger cell chose another.", "As the Fermi level rises through the gap, the defect's charge goes from +1 to 0. (+1/0) lies 0.83 eV above the valence-band top and 3.71 eV below the conduction-band bottom. No negative state was found to be stable in the gap.", "Counting from the valence-band top, the study from r²SCAN's energies, in HSE06's gap of 4.53 eV on r²SCAN's structure, has (+1/0) at 0.98 eV.", "At a charge of 0, it has 4 N at 1.61 to 1.74 Å, where Al had 4 N at 1.86 to 1.92 Å. At a charge of +1, with one unpaired electron and 72% of the atoms' spin on one N, it has 3 N at 1.50 to 1.55 Å, where Al had 4 N at 1.86 to 1.92 Å (of which 1 N is now 2.81 Å away), and lies 0.6 Å off the site.", "At a charge of +2 it can rearrange, but the best such structure that was found misses being stable by 0.54 eV where it comes nearest: it has 3 N at 1.48 to 1.52 Å, where Al had 4 N at 1.86 to 1.92 Å (of which 1 N is now 2.24 Å away), and lies 0.4 Å off the site, and one N atom has moved 1.4 Å off its site, and two N have formed a bond of 1.61 Å.", "The defect's own relaxation in HSE06 gained 0.04 eV at +4, 0.02 eV at +3, 0.02 eV at +2, 0.01 eV at +1, 0.00 eV at 0 and 0.03 eV at −2.", "At a charge of +1 the defect can capture an electron from the conduction-band bottom, which frees 3.71 eV. The atoms then move, by 3.3 amu^½ Å in mass-weighted distance, and give 0.91 eV to phonons, so the emission peaks at 2.80 eV. Of that relaxation, 0.21 eV is the correction for the cell's size, mostly for the ions' polarisation beyond it. The motion and its forces are only those within the cell. By the forces that set off that motion, the phonons' mean energy is 70 meV, and so the Huang–Rhys factor is 13. That makes the band 0.59 eV wide at half its height in the cold, and 0.64 eV at 300 K. The two states' parabolas cross 2.2 eV up, which is the classical barrier to capture without light. Any error in HSE06's gap passes into these energies. Stiff modes rule the phonons' mean energy, so the Huang–Rhys factor is a lower bound. This hybrid's light, as it's calculated here, wasn't checked against measurement.", "HSE06 often makes so wide a gap too narrow, by a few tenths of an eV or, in the widest, by over 2 eV, so levels may lie further from one edge or both than is given, and one just inside the true gap may be missed.", "The search can miss holes that are trapped on separate anions, and the hybrid was given a further start for them only where its notes say so, on one choice of atoms. So a state with several holes may lie lower than any here, by some tenths of an eV or more, which would move or add levels on the valence band's side."], "on DD-RSH-CAM": ["Our DFT code then relaxed the perfect cell and seven of the defect's structures in DD-RSH-CAM, on the same lattice. The perfect cell's atoms moved by up to 0.01 Å, which gained 0.01 eV, and the defect's structures were given the same moves beforehand. The valence-band top and the gap of 5.22 eV are DD-RSH-CAM's by our DFT code for the crystal's own cell, whose atoms were relaxed likewise, but on a k-mesh and with its symmetry kept. That widened the gap by 0.01 eV. DD-RSH-CAM's share of exact exchange falls from 100% at short range to 22% at long range, which is the inverse of the crystal's electronic permittivity, and is half way between at 0.3 Å.", "At each structure's end our DFT code searched for a lower electronic state, with the net spin free. The atoms were held in that search, so it can miss a state that is lower only once they have moved. For the states that count it found none more than 0.03 eV lower.", "With r²SCAN, VASP also relaxed the states that are stable or nearly so in a larger supercell, of 128 atoms whose images lie 12.0 Å apart, and corrected them likewise. That changed their energies by +0.25 eV at +3, +0.18 eV at +2, +0.06 eV at +1 and +0.01 eV at 0. DD-RSH-CAM wasn't run in that cell, and its energies at those charges are given the same changes. Any other charge takes the change of the nearest one that was repeated, or of that one's earlier structure where the larger cell chose another.", "As the Fermi level rises through the gap, the defect's charge goes from +4 to +3, then +1, then 0. (+4/+3) lies 0.14 eV above the valence-band top and 5.07 eV below the conduction-band bottom. (+3/+1) lies 0.43 eV above the valence-band top and 4.78 eV below the conduction-band bottom. It takes more than one electron at once (negative U), and there the charge +2 lies 0.60 eV higher. (+1/0) lies 1.61 eV above the valence-band top and 3.60 eV below the conduction-band bottom. No negative state was found to be stable in the gap (though the crossing (0/−2) lies only 0.50 eV inside the conduction band).", "Counting from the valence-band top, the study from r²SCAN's energies, in HSE06's gap of 4.5 eV, has (+1/0) at 0.98 eV. That puts (+1/0) 3.55 eV below HSE06's conduction-band bottom.", "At a charge of 0, it has 4 N at 1.61 to 1.75 Å, where Al had 4 N at 1.86 to 1.92 Å. At a charge of +1, with one unpaired electron and 74% of the atoms' spin on one N, it has 3 N at 1.50 to 1.55 Å, where Al had 4 N at 1.86 to 1.92 Å (of which 1 N is now 2.85 Å away), and lies 0.6 Å off the site. At a charge of +3, with one unpaired electron and 60% of the atoms' spin on one N, it has 3 N at 1.47 Å, where Al had 4 N at 1.86 to 1.92 Å (of which 1 N is now 2.36 Å away), and lies 0.5 Å off the site, and one N atom has moved 1.8 Å off its site, and two N have formed a bond of 1.39 Å. At a charge of +4, it has 3 N at 1.44 to 1.48 Å, where Al had 4 N at 1.86 to 1.92 Å (of which 1 N is now 2.37 Å away), and lies 0.6 Å off the site, and one N atom has moved 1.9 Å off its site, and two N have formed a bond of 1.23 Å.", "The defect's own relaxation in DD-RSH-CAM gained 0.10 eV at +4, 0.04 eV at +3, 0.02 eV at +2, 0.02 eV at +1, 0.01 eV at 0 and 0.05 eV at −2.", "At a charge of +1 the defect can capture an electron from the conduction-band bottom, which frees 3.60 eV. The atoms then move, by 3.4 amu^½ Å in mass-weighted distance, and give 0.86 eV to phonons, so the emission peaks at 2.74 eV. Of that relaxation, 0.21 eV is the correction for the cell's size, mostly for the ions' polarisation beyond it. The motion and its forces are only those within the cell. By the forces that set off that motion, the phonons' mean energy is 76 meV. That makes the band 0.60 eV wide at half its height in the cold, and 0.64 eV at 300 K. The two states' parabolas cross 2.2 eV up, which is the classical barrier to capture without light. Any error in DD-RSH-CAM's gap passes into these energies. Stiff modes rule the phonons' mean energy, and far softer ones the atoms' motion, so that Huang–Rhys factor can't be trusted. This hybrid's light, as it's calculated here, wasn't checked against measurement.", "That near the valence-band top, and at so high a charge, (+4/+3) may not lie in the gap at all, given the error of the correction for the cell's size.", "The search can miss holes that are trapped on separate anions, and the hybrid was given a further start for them only where its notes say so, on one choice of atoms. So a state with several holes may lie lower than any here, by some tenths of an eV or more, which would move or add levels on the valence band's side.", "This B has no valence electron left to give once the defect's charge is 0, so at +4 the further holes are on the host's atoms."]}, "run_times": ["HSE06 single point, with a search for lower states, in our DFT code, 2 runs (64 atoms): 133 to 257 s each on 8 vCPUs (Intel Xeon).", "HSE06 relaxation, with a search for lower states, in our DFT code, 8 runs (64 atoms): 150 to 653 s each on 8 vCPUs (AMD EPYC, Intel Xeon).", "HSE06 band edges of the host in our DFT code (16 atoms): 20 s on 16 vCPUs (AMD EPYC).", "HSE06 relaxation of the host's own cell in our DFT code (16 atoms): 82 s on 8 vCPUs (Intel Xeon).", "HSE06 band edges of the host in our DFT code (16 atoms): 69 s on 8 vCPUs (Intel Xeon).", "DD-RSH-CAM single point, with a search for lower states, in our DFT code, 2 runs (64 atoms): 163 to 171 s each on 8 vCPUs (AMD EPYC, Intel Xeon).", "DD-RSH-CAM relaxation, with a search for lower states, in our DFT code, 8 runs (64 atoms): 184 to 572 s each on 8 vCPUs (AMD EPYC, Intel Xeon).", "DD-RSH-CAM band edges of the host in our DFT code (16 atoms): 29 s on 16 vCPUs (AMD EPYC).", "DD-RSH-CAM relaxation of the host's own cell in our DFT code (16 atoms): 123 s on 8 vCPUs (Intel Xeon).", "DD-RSH-CAM band edges of the host in our DFT code (16 atoms): 55 s on 8 vCPUs (Intel Xeon).", "HSE06 single point of a reference in our DFT code, 2 runs (1 to 12 atoms): 12 to 19 s each on 8 vCPUs (AMD EPYC).", "r²SCAN single point, with a search for lower states, in our DFT code, 3 runs (64 atoms): 36 to 77 s each on 8 vCPUs (AMD EPYC, Intel Xeon).", "r²SCAN single point of a reference in our DFT code, 2 runs (1 to 12 atoms): 3 s each on 8 vCPUs (AMD EPYC).", "G₀W₀ of the host in our DFT code (16 atoms): 14 s on 16 vCPUs (AMD EPYC).", "G₀W₀ of a doped supercell in our DFT code (64 atoms): 29 s on 16 vCPUs (Intel Xeon)."]}